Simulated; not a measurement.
{"formula": "CuSe2O5", "space_group": "C2/c", "property": "effective masses", "method": {"name": "r²SCAN+rVV10 without spin–orbit coupling or phonons, as the bare bands' conductivity masses, averaged over each edge's carriers at 300 K", "program": "The DFT code and BoltzTraP2 26.3.1"}, "notes": ["A carrier's mass is the harmonic mean over directions.", "The distance to the next band is the least at one k-point, among the states within 0.1 eV of the edge.", "The moments are held in their order, which a real crystal may have lost at 300 K. Another order, even of nearly the same energy, can halve or double a heavy mass.", "The remaining notes are on the crystal's structure and ground state.", "Without a U, the gap in r²SCAN+rVV10 of a compound with moments on an open d shell can be several times too narrow.", "r²SCAN+rVV10 can choose the wrong magnetic order, or give one to a crystal that really has none."], "caution": "Some of these results are doubtful; see the notes after them.", "values": {"electron_mass_mₑ": 7.0, "electron_masses_by_direction_mₑ": {"at 32° from the normal to the ab plane": 4.5, "at 32° from a": 8.9, "along b": 11}, "electron_density_of_states_mass_mₑ": 8.4, "effective_density_of_conduction_states_at_300_K_per_cm3": 6.1e+20, "distance_to_the_next_conduction_band_of_its_spin_eV": 0.0, "hole_mass_mₑ": 4.6, "hole_masses_by_direction_mₑ": {"at 3° from c": 2.9, "at 3° from the normal to the bc plane": 5.7, "along b": 7.6}, "hole_density_of_states_mass_mₑ": 3.5, "effective_density_of_valence_states_at_300_K_per_cm3": 1.7e+20, "distance_to_the_next_valence_band_of_its_spin_eV": 0.0}, "structure": {"cell": {"a": 12.25, "b": 4.916, "c": 7.764, "beta": 112.13}, "sites": [["Cu", "4a", 0, 0, 0], ["Se", "8f", 0.1417, 0.4394, 0.3323], ["O", "4e", 0, 0.6198, 0.25], ["O", "8f", 0.1261, 0.2307, 0.1549], ["O", "8f", 0.1268, 0.2298, 0.4937]], "relaxed_in": "r²SCAN+rVV10", "starting_structure": "a measured one from the Crystallography Open Database"}, "ground_state": {"method": "r²SCAN+rVV10", "program": "dft", "energy_above_hull_meV_per_atom": 0, "magnetic_order": "antiferromagnetic"}, "notes_on_the_results": {"notes": ["The gap of these bands, 1.54 eV, is well under HSE06's, 3.68, but HSE06 can overstate the gaps of such compounds, so either may be the nearer.", "The magnetic cell is twice as large as the crystal's primitive cell. That folds the bands, so the next band can be the same one, brought from another wavevector."], "on_the_method": {"known_error": "We have no test on magnets or on bands as narrow as its electrons' and holes', whose masses depend strongly on the functional, and whose real carriers often hop as small polarons."}}, "run_times": {"this_property": ["r²SCAN+rVV10 single point with band energies, 5 runs (32 atoms, 96 k-points, spin-polarised): from 67 s (bands at 44 k-points) to 7.7 min (bands at 281 k-points) on 16 vCPUs, summing to 20 min.", "BoltzTraP2, band interpolation and Boltzmann transport (32 atoms, 12 bands, 407 irreducible k-points): 7 s on 4 vCPUs (AMD EPYC).", "Together these used 5.3 vCPU-hours."]}}